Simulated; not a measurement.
{"formula": "MgFeIr4Ga2", "space_group": "P4/mmm", "property": "Mössbauer parameters", "of": {"nucleus": "193Ir"}, "method": {"name": "r²SCAN", "program": "dft", "known_error": "These runs use the DFT code's usual PAW data, as the ground state did."}, "notes": ["The hyperfine field rests on the calculated magnetic order, leaves out its orbital and dipolar parts, which can be as large, and isn't given as a value. It has hardly been tested at this nucleus, and may be several times off.", "Spin–orbit coupling is left out, which can move the gradients at and beside Ir. In our tests it moved some heavy elements' by next to nothing, and Bi's in Bi₂Se₃ by over half.", "The gradients are those of the magnetic state, whose order, uneven filling of the orbitals or slight distortion can give a site a gradient or an asymmetry that the structure's symmetry forbids.", "The remaining notes are on the crystal's structure and ground state.", "r²SCAN can give a metal moments that are too large, or that the real one lacks, and can choose the wrong order."], "values": {"sites": {"Ir": {"isomer_shift_mm_per_s": -0.83, "quadrupole_splitting_mm_per_s": -0.17, "Vzz_1e21_V_per_m2": -1.05, "asymmetry": 0.65, "Vzz_axis": "along c", "contact_hyperfine_field_T": null}}}, "structure": {"cell": {"a": 4.276, "c": 6.046}, "sites": [["Mg", "1a", 0, 0, 0], ["Fe", "1d", 0.5, 0.5, 0.5], ["Ir", "4i", 0, 0.5, 0.257], ["Ga", "1b", 0, 0, 0.5], ["Ga", "1c", 0.5, 0.5, 0]], "relaxed_in": "r²SCAN", "starting_structure": "a calculated one from the Open Quantum Materials Database"}, "ground_state": {"method": "r²SCAN", "program": "dft", "energy_above_hull_meV_per_atom": 0, "magnetic_order": "ferromagnetic"}, "notes_on_the_results": {"notes": ["The parameters are for atoms at rest. Velocities are for the γ ray of 73 keV. The splitting has the sign of eQVzz, for the ground level's tabulated quadrupole moment Q of +751 mb (Stone, IAEA, INDC(NDS)-0833, 2021).", "At Ir, a coarser mesh of k-points changes the quadrupole splitting by 0.02 mm/s.", "At Ir the calculation gives a contact hyperfine field of −50.0 T, counted as positive along the crystal's net spin moment.", "By Löwdin's projections in the DFT code, Ir's d orbitals hold 8.23 electrons, and dxy + dx²−y² − (dxz + dyz)/2 − dz² is −0.01, with z along the axis of Vzz. These counts move charge from anions to cations, so they compare only between sites with like neighbours, and to about 0.03 electron. A positive imbalance makes Vzz more positive, but uneven p orbitals, which aren't counted, often outweigh it.", "The isomer shift is against Ir metal, from the density at the nucleus by a straight line that is fitted to the measured shifts of 7 sites. So few sites make the known error itself unsure, and five of them are complex ions, which we calculated in salts of our own choice."]}, "run_times": {"this_property": ["r²SCAN single point with electric field gradients (8 atoms, 3,528 k-points, spin-polarised): 84 s on 16 vCPUs (Intel Xeon).", "r²SCAN single point with electric field gradients on a coarser k-mesh as a check (8 atoms, 1,694 k-points, spin-polarised): 79 s on 4 vCPUs (Intel Xeon).", "r²SCAN single point (8 atoms, 768 k-points, spin-polarised): 71 s on 4 vCPUs (AMD EPYC).", "Together these used 32 vCPU-minutes."]}}